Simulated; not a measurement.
{"formula": "Cs2NaAlSb2", "space_group": "Ibam", "property": "relaxed structure and formation energy", "method": {"name": "r²SCAN+rVV10", "program": "dft"}, "notes": ["A learned potential took the relaxation's first steps, and DFT finished it. No distortion of lower symmetry was looked for, except any that an order of spins or orbitals brings, so the crystal may be unstable against one.", "The values with spin–orbit coupling rest on a further run, with no atom moved. All the others leave it out.", "The hull is built from a list of measured and predicted phases of these elements, in the same method. Most of those were relaxed by a learned potential and then loosely by DFT, which in a few left the potential's cell as it was.", "The formation energy is relative to bcc Cs, bcc Na, fcc Al and rhombohedral Sb.", "Our list of phases has no other structure of this formula, so none was compared.", "The gap in r²SCAN+rVV10 is typically 20 to 30% too narrow, by our tests.", "With spin–orbit coupling a gap in r²SCAN+rVV10 is usually too narrow, so it needn't be nearer the real one than the gap without."], "structure": {"cell": {"a": 7.302, "b": 16.912, "c": 7.082}, "sites": [["Cs", "8j", 0.2282, 0.173, 0], ["Na", "4a", 0, 0, 0.25], ["Al", "4b", 0.5, 0, 0.25], ["Sb", "8j", 0.2047, 0.4121, 0]], "relaxed_in": "r²SCAN+rVV10", "before_relaxation": {"source": "a calculated one, made by putting other elements into a structure from the Materials Project or the Crystallography Open Database and relaxing it with the learned potential PET-OMat", "space_group": "Ibam", "cell": {"a": 7.484, "b": 17.214, "c": 7.162}, "sites": [["Cs", "8j", 0.2343, 0.1687, 0], ["Na", "4a", 0, 0, 0.25], ["Al", "4b", 0.5, 0, 0.25], ["Sb", "8j", 0.2033, 0.4127, 0]]}}, "values": {"formation_energy_eV_per_atom": -0.646, "energy_above_hull_meV_per_atom": 0, "cohesive_energy_eV_per_atom": 2.65, "band_gap_eV": 1.47, "gap_is_direct": false, "least_direct_gap_eV": 1.59, "density_g_per_cm3": 4.25, "volume_Å3_per_atom": 36.44, "magnetic_order": "none", "formation_energy_with_spin_orbit_eV_per_atom": -0.646, "band_gap_with_spin_orbit_eV": 1.36, "least_direct_gap_with_spin_orbit_eV": 1.43, "dimensions_of_bonding": 3, "is_polar": false, "nearest_neighbours_Å": {"Al–Sb": 2.75, "Na–Sb": 3.16, "Cs–Sb": 3.77}, "neighbours": {"Cs": "6 Sb at 3.77 to 4.44 Å, 2 Na at 3.80 Å, 2 Al at 3.95 Å and 6 Cs (2 at 4.41, 2 at 4.48 and 2 at 4.86 Å)", "Na": "4 Sb at 3.16 Å, 2 Na at 3.54 Å, 2 Al at 3.65 Å and 4 Cs at 3.80 Å", "Al": "4 Sb at 2.75 Å, 2 Al at 3.54 Å, 2 Na at 3.65 Å and 4 Cs at 3.95 Å", "Sb": "2 Al at 2.75 Å (80° apart), 2 Na at 3.16 Å and 5 Cs at 3.77 to 4.08 Å [1 more Cs at 4.44 Å]"}, "lowest_mixture_of_other_formulas": [{"formula": "Cs3Al2Sb3", "space_group": "P2_1/m", "share_of_atoms": 0.593, "formation_energy_eV_per_atom": -0.575, "structure_is_by_analogy": true}, {"formula": "Na3Sb", "space_group": "P6_3/mmc", "share_of_atoms": 0.222, "formation_energy_eV_per_atom": -0.56, "structure_is_from": "the Materials Project"}, {"formula": "Cs6AlSb3", "space_group": "P2_1/m", "share_of_atoms": 0.185, "formation_energy_eV_per_atom": -0.636}], "energy_above_that_mixture_meV_per_atom": -63}, "notes_on_the_results": {"notes": ["The relaxed crystal is itself among the listed phases, one from OQMD.", "No moments survive from a start with parallel spins.", "The band gap is indirect, from a point near k = (0.33, 0, 0) to Γ. At their nearest, the two edges' k-points lie 0.29 Å⁻¹ apart. The least direct gap lies at Γ. Here k is in the reciprocal axes of the conventional cell."], "on_the_method": {"known_error": "On compounds with a large volume per atom in our tests, it missed measured formation enthalpies by 0.06 eV per atom and volumes by 1.7% on average. Its competing phases and elements may have used any of our builds. Put on one zero, their energies agreed within 0.13 meV per atom in nine of ten, but about one magnetic run in fifty ended in another state."}}, "run_times": {"relaxation_and_ground_state": ["The learned potential PET-MAD, first guess at the structure, which DFT may not use (12 atoms): 25 s on 4 vCPUs (Intel Xeon).", "r²SCAN+rVV10 single point, 2 runs (12 atoms): 9 s (16 k-points) and 22 s (24 k-points, spin-polarised) on 4 vCPUs (Intel Xeon).", "r²SCAN+rVV10 relaxation, 2 runs (12 atoms): 11 s (24 k-points, 8 steps) and 11 s (96 k-points, 2 steps) on 16 vCPUs (Intel Xeon).", "r²SCAN+rVV10 single point with band energies, 2 runs (12 atoms, 24 k-points): 9 s (bands at 29 k-points) and 10 s (bands at 45 k-points) on 16 vCPUs (Intel Xeon).", "r²SCAN+rVV10+SOC single point with band energies, 2 runs (12 atoms, 16 k-points): 9 s (with a search for the band edges over many further k-points) and 18 s (bands at 10 k-points) on 16 vCPUs.", "Together these used 22 vCPU-minutes."]}}